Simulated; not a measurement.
{"formula": "Ga2GeSe", "space_group": "I-42d", "property": "point defect", "of": {"defect": "interstitial H"}, "method": {"name": "HSE06 supercell at one k-point, with the atoms held where r²SCAN left them after a search in PBEsol, and corrected for its size", "program": "VASP 6.6.1, with our DFT code for the band gap and the permittivities, and pydefect 0.10.1 for the correction", "known_error": "Hydrogen's levels were 0.09 eV from measured ones on average in eight semiconductors."}, "notes": ["Charges from +1 to −1 were calculated, in a supercell of 48 atoms whose images lie 10.7 Å apart. There, at one mean-value k-point, away from Γ, VASP relaxed twelve defect structures with PBEsol, and then, with r²SCAN, the best at each charge that the defect held. A relaxation stops, often at its first step in the second functional, once it is predicted to gain under 4 meV more in the first or 8 meV in the second, and that gain is counted. One that runs out of steps may have up to 50 meV left. The size correction (after Kumagai and Oba) uses a static permittivity of 15.5 to 16.4 by axis.", "Only its likeliest places were calculated, so a lower one may have been missed. Only the nearest neighbours are listed, so longer bonds may be left out."], "structure": {"cell": {"a": 5.728, "c": 11.579}, "sites": [["Ga", "8d", 0.2283, 0.25, 0.125], ["Ge", "4a", 0, 0, 0], ["Se", "4b", 0, 0, 0.5]], "relaxed_in": "r²SCAN", "starting_structure": "a calculated one from the Alexandria database"}, "values": {"host_band_gap_eV": 1.2, "stable_charges": [1, -1], "transition_levels": [{"charges": "+1/-1", "above_valence_band_eV": 1.04, "below_conduction_band_eV": 0.16}]}, "ground_state": {"method": "r²SCAN", "program": "our DFT code", "energy_above_hull_meV_per_atom": 0, "magnetic_order": "none"}, "notes_on_the_results": {"notes": ["VASP then ran HSE06 on two of the defect's structures and on the perfect cell, with the atoms held. Those are the states that were stable in r²SCAN or might become so, and the hybrid hasn't tested any other charge. The valence-band top is the perfect cell's highest level, moved by r²SCAN's step from its k-point to the true top, and the gap of 1.2 eV is HSE06's by our DFT code.", "As the Fermi level rises through the gap, the defect's charge goes from +1 to −1. (+1/−1) lies 1.04 eV above the valence-band top and 0.16 eV below the conduction-band bottom. It takes more than one electron at once (negative U), and there the charge 0 lies 0.15 eV higher by a hydrogen-like estimate.", "Counting from the valence-band top, the study from r²SCAN's energies, in the same gap, has (+1/−1) at 0.92 eV.", "At a charge of +1, it has 1 Ge at 1.62 Å and 1 Ga at 1.69 Å. At a charge of −1, it has 2 Ga at 1.69 to 1.90 Å.", "The remaining notes are on the crystal's structure and ground state.", "At its size, the gap in r²SCAN is typically 20 to 40% too narrow, by our tests, and can be under half the real one."]}, "run_times": {"this_property": ["Our DFT code, r²SCAN single point (8 atoms, 75 k-points): 15 s on 4 vCPUs (Intel Xeon).", "Our DFT code, HSE06 single point with band energies (8 atoms, 75 k-points, bands at 1 k-point): 26 s on 16 vCPUs (AMD EPYC).", "Our DFT code, r²SCAN single point with band energies (8 atoms, 5×5×5 k-mesh, bands at 4 k-points): 10 s on 4 vCPUs (AMD EPYC).", "Our DFT code, r²SCAN DFPT Γ-point phonons, permittivity and Born charges with their ground state (8 atoms, 147 k-points, further k-points of its own for the field's response): 79 s on 16 vCPUs (AMD EPYC).", "pydefect, finite-size charge corrections, 14 runs: 2 to 3 s each on 4 vCPUs, summing to 35 s.", "Its runs, timed or not, include those on the perfect crystal, and the semilocal search for the defect's structures."]}}